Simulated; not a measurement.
{"formula": "Y2PtAg", "space_group": "Pmc2_1", "property": "electric field gradients and quadrupole couplings", "method": {"name": "r²SCAN", "program": "dft", "known_error": "These runs use's own PAW data, which differ from the ground state's."}, "notes": ["The gradients are for atoms at rest. Vzz is the tensor's principal value of largest size. A site's number counts its element's sites in the structure's order.", "Spin–orbit coupling is left out, which can move the gradients at and beside Pt. In our tests it moved some heavy elements' by next to nothing, and Bi's in Bi₂Se₃ by over half.", "We haven't compared a gradient at Pt with measurement, so the known error doesn't cover it."], "caution": "Some of these results are doubtful; see the notes after them.", "values": {"sites": {"Y1": {"Vzz_1e21_V_per_m2": -4.7, "asymmetry": 0.27}, "Y2": {"Vzz_1e21_V_per_m2": 6.56, "asymmetry": 0.14}, "Pt": {"Vzz_1e21_V_per_m2": -18.7, "asymmetry": 0.63, "Vzz_axis": "along a"}, "Ag": {"Vzz_1e21_V_per_m2": -7.56, "asymmetry": 0.62}}}, "structure": {"cell": {"a": 4.64, "b": 5.613, "c": 7.125}, "sites": [["Y", "2a", 0, 0.1216, 0], ["Y", "2b", 0.5, 0.4079, 0.3708], ["Pt", "2a", 0, 0.3905, 0.6443], ["Ag", "2b", 0.5, 0.0917, 0.718]], "relaxed_in": "r²SCAN", "starting_structure": "a calculated one, made by putting other elements into a structure from the Materials Project or the Crystallography Open Database and relaxing it with the learned potential PET-OMat"}, "ground_state": {"method": "r²SCAN", "program": "dft", "energy_above_hull_meV_per_atom": 11, "magnetic_order": "none"}, "notes_on_the_results": {"notes": ["By Löwdin's projections in the DFT code, Pt's d orbitals hold 9.07 electrons, and dxy + dx²−y² − (dxz + dyz)/2 − dz² is +0.02, with z along the axis of Vzz. These counts move charge from anions to cations, so they compare only between sites with like neighbours, and to about 0.03 electron. A positive imbalance makes Vzz more positive, but uneven p orbitals, which aren't counted, often outweigh it.", "The gradient at Pt is what is left of large parts that cancel.", "At Y1, Y2 and Ag, a coarser mesh of k-points may change the gradient by up to a quarter, or by 0.04 × 10²¹ V/m² where it is small.", "The remaining notes are on the crystal's structure and ground state.", "The crystal lies 11 meV per atom above another structure of this formula, one built by analogy with a form of Nd₂PtAg, in space group P2_1/m."]}, "run_times": {"this_property": ["r²SCAN single point with electric field gradients (8 atoms, 2,178 k-points): 2.2 min on 4 vCPUs (Intel Xeon).", "r²SCAN single point with electric field gradients on a coarser k-mesh as a check (8 atoms, 1,008 k-points): 1.8 min on 4 vCPUs (Intel Xeon).", "r²SCAN single point (8 atoms, 480 k-points): 53 s on 4 vCPUs (AMD EPYC).", "Together these used 20 vCPU-minutes."]}}